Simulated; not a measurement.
{"formula": "Rb2KPaF8", "space_group": "I-4m2", "property": "Bader charges", "method": {"name": "r²SCAN, with Bader's analysis of the density", "program": "our DFT code", "known_error": "In our tests on over 100 crystals, our DFT code's and VASP's mean charges of an element differed by 0.01 e in the median, and by about 0.3 e at most, in perchlorates, where our DFT code's match a calculation with all the electrons."}, "notes": ["A Bader charge is not an oxidation state: in a salt it's usually smaller, and in an alloy it also counts how the atoms share the space.", "Our own script averages the atoms' charges, and gives any maximum of the density on a bond between two like atoms of a non-metal or metalloid to those atoms.", "The values leave out spin–orbit coupling.", "The remaining notes are on the crystal's structure and ground state.", "Few compounds of Pa have been made, so a missing competing phase is likelier than usual.", "Where empty 5f levels set the gap, that in r²SCAN can be far narrower than a hybrid functional's, and we haven't tested it against measurement.", "With spin–orbit coupling a gap in r²SCAN is usually too narrow, so it needn't be nearer the real one than the gap without."], "structure": {"cell": {"a": 6.147, "c": 11.865}, "sites": [["Rb", "2a", 0, 0, 0], ["Rb", "2c", 0, 0.5, 0.25], ["K", "2b", 0, 0, 0.5], ["Pa", "2d", 0, 0.5, 0.75], ["F", "16j", 0.2055, 0.2896, 0.642]], "relaxed_in": "r²SCAN", "starting_structure": "a calculated one from the Alexandria database"}, "values": {"mean_charges_e": {"Rb": 0.92, "K": 0.91, "Pa": 3.29, "F": -0.75}, "mean_basin_volumes_Å3": {"Rb": 24.9, "K": 19.8, "Pa": 14.9, "F": 15.9}}, "ground_state": {"method": "r²SCAN", "program": "our DFT code", "energy_above_hull_meV_per_atom": 3, "magnetic_order": "none"}, "notes_on_the_results": {"notes": ["The basins leave out 6% of the cell, where the density is under 0.001 electrons per bohr³."]}, "run_times": {"this_property": ["Our DFT code, r²SCAN single point with Bader charges (12 atoms, 200 k-points): 14 s on 4 vCPUs (AMD EPYC)."]}}